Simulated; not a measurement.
{"formula": "Cu2AuPSe4", "space_group": "I-42m", "property": "surface energy and work function", "of": {"face": "(1 1 0)", "terminations": ["AuPSe2, with Se at 1.82 Å beneath it as cut", "Se, with 2 Cu at 0.20 Å beneath it as cut"]}, "method": {"name": "r²SCAN on a slab", "program": "dft", "known_error": "In our r²SCAN tests, work functions were 0.2 eV too low on average and up to 0.7 (37 faces of 16 crystals), and five elements' mean surface energies within 21% of measurement; compounds' are untested."}, "notes": ["The surface stress is rough: in our test on one face of a metal, it went from 0.8 to 1.9 N/m with the mesh and the thickness.", "The cut breaks 4.7 Cu–Se (2.40 Å), 2.3 Au–Se (2.61 Å) and 2.3 P–Se (2.28 Å) bonds per nm², for the two new faces together.", "The slab's two sides differ, so its energy and stress are their means, and any pair of numbers is in the order of the terminations.", "The slab is bare and stoichiometric. A learned potential (PET-OMat) chose its cut and starting positions, from which r²SCAN relaxed it, with its middle held. A reconstruction may have been missed, and no other thickness was tried.", "The values leave out spin–orbit coupling.", "The remaining notes are on the crystal's structure and ground state.", "The ground state's two gaps alone don't show whether spin–orbit coupling has inverted the bands.", "r²SCAN puts Cu's and Ag's filled d levels too high, so such a compound's gap is typically 0.6 to 1.1 eV too narrow, and can close."], "caution": "Some of these results are doubtful; see the notes after them.", "structure": {"cell": {"a": 5.71, "c": 10.594}, "sites": [["Cu", "4d", 0, 0.5, 0.25], ["Au", "2a", 0, 0, 0], ["P", "2b", 0, 0, 0.5], ["Se", "8i", 0.2255, 0.2255, 0.3706]], "relaxed_in": "r²SCAN", "starting_structure": "a calculated one from the Alexandria database", "slab": {"atoms": 24, "thickness_A": 12.1, "surface_cell": {"a": 6.66, "b": 6.66, "gamma": 105.4}}}, "values": {"mean_surface_energy_J_per_m2": 0.27, "work_function_eV": [5.61, 5.49], "mean_tensile_surface_stress_averaged_over_directions_N_per_m": 0.8, "outer_atoms_move_out_from_slab_middle_A": [{"Au": -0.35, "Se": 0.07, "P": 0.09}, {"Se": 0.37}]}, "ground_state": {"method": "r²SCAN", "program": "dft", "energy_above_hull_meV_per_atom": 58, "magnetic_order": "none"}, "notes_on_the_results": {"notes": ["The atoms of so soft a crystal can stay where the learned potential left them, with forces under the limit, so the outer atoms' moves are unsure."]}, "run_times": {"this_property": ["The learned potential PET-OMat, first guess at the structure, which DFT may not use (8 atoms): 6 s on 4 vCPUs (AMD EPYC).", "The learned potential PET-OMat, screening and relaxations of candidate slabs, 3 runs (at most 112 atoms): from 66 s (1 face) to 6.4 min (13 faces) on 16 vCPUs (AMD EPYC), summing to 8.7 min.", "r²SCAN relaxation in a fixed cell, 4 runs (cell with vacuum): from 34 s (24 atoms, 49 k-points, 5 steps) to 3.0 min (48 atoms, 21 k-points, 12 steps) on 16 vCPUs, summing to 6.7 min.", "r²SCAN single point, 5 runs: from 35 s (16 atoms, 650 k-points) to 2.2 min (24 atoms, 81 k-points, cell with vacuum) on 16 vCPUs, summing to 5.4 min.", "r²SCAN single point, 2 runs (8 atoms): 2.7 min (1,300 k-points) and 2.9 min (1,377 k-points) on 4 vCPUs (Intel Xeon).", "r²SCAN single point with band energies (24 atoms, 100 k-points, bands at 28 k-points, cell with vacuum): 45 s on 16 vCPUs (AMD EPYC).", "Together these used 6.1 vCPU-hours.", "These runs were for 4 cuts of its faces together."]}}